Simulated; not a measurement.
{"material": "amorphous B₀.₇Hf₀.₃O₁N₀.₄₃ on monolayer MoS₂", "family": "amorphous insulators on monolayer channels", "design": {"channel": "MoS2", "host": "B", "guest": "Hf", "share": 0.3, "nitrogen": 0.3}, "what": "one periodic stack of amorphous B₀.₇Hf₀.₃O₁N₀.₄₃ and monolayer MoS₂, with two interfaces", "formula": "Hf17Mo12B39H8N25O59S24", "method": "A stack is periodic, with one perfect trigonal prismatic sheet of 12 formula units between the two faces of a film of the insulator. The film was melted and quenched alone by the learned potential PET-MAD, with every mass set to 25 u, and four hydrogens on each face, which extra anions balance (two H₂O in an oxide). Restraints kept it within 21 Å, the anions apart, and each hydrogen on an anion near its face. That potential, with D3's dispersion, laid the sheet on the film and set the stack's height. Then r²SCAN+rVV10 relaxed its atoms for up to about eight steps at Γ, and r²SCAN at one other k-point lined up the sheet and the film's middle by the potentials at their atoms. The insulator's edges are medians over 6 cells of the glass alone, which PET-MAD quenched and r²SCAN relaxed. They are from PBE0 with 1/ε∞ of exact exchange, in one snapshot of PET-MAD's zero-point and 300 K vibrations. The sheet is cut from the 2H crystal, as r²SCAN+rVV10 relaxes that. Its edges are the free sheet's in HSE06, each moved as spin–orbit coupling moves r²SCAN's. The code is our DFT code, but for the crystal, the spin–orbit shifts and the glass's ε∞, which are VASP's.", "check_against_measurements": {"summary": "This method failed its check, against 20 barriers for holes by photoemission on MoS₂ and WS₂ of one or more layers. A change of insulator was 1.31 eV off (root mean square), where 0.5 was allowed and predicting no change gives 1.28. The values were 1.0 eV off, and the worst, one each of TiO₂ and ZnO, 2.5 eV. Three changes of channel on silica were 0.95 eV off, against 0.57. Six conduction edges by internal photoemission were from 0.4 eV too low to 1.4 eV too high. These figures are from before hydrogen was tethered to the anions in the melt. The channel's gap, which the barrier for electrons subtracts, is unchecked, as are the density, the permittivity and the bonds.", "properties": {}}, "caveats": ["The barriers rest on the dipoles of the film's faces, which the potential and the assumed amount of hydrogen set, and the standard errors leave that out. The potential feels no long-range field, and nothing keeps a film unpolarised. So a stack's barriers are for the film's middle, between faces whose own can differ by 2 eV. An insulator that is grown on a sheet may meet it quite differently, and its screening of the sheet's gap isn't included.", "A stack has a gap if r²SCAN gives it over 0.3 eV at its one k-point. The others are averaged in, and the mean is unsound if they are the majority.", "By our own rule, a cell is partly crystallised if its cations' strongest Bragg peak is over half a perfect crystal's. Glassy ones have 0.15 to 0.4 of it, and some lie between.", "The hybrid's gaps of these glasses can miss those of real films by about 2 eV either way. Silica's is 9.9 eV against a measured 8.9 (Afanas'ev and Stesmans, 2000).", "The quick quench leaves defects in some films, such as molecules of water, or silicon with under four anions."], "this_stack": {"electron_barrier_ev": 3.376, "hole_barrier_ev": 0.952, "r2scan_gap_at_one_k_point_ev": 1.304}, "mean_of_all_stacks": {"electron_barrier_ev": 2.677, "hole_barrier_ev": 1.661, "percent_with_a_gap": 100.0}, "partly_crystallised": false, "strongest_bragg_peak_of_the_cations": 0.156, "closest_pair_across_without_hydrogen": {"atoms": "S–O", "angstrom": 3.1}, "hydrogens_on_no_anion": 0, "oxygens_with_two_or_more_hydrogens": 1, "quench_ps": 14.7, "structure_from_learned_potential": {"lattice_angstrom": [[11.0, 0.0, 0.0], [-5.5, 9.526, 0.0], [0.0, 0.0, 26.992]], "sites_fractional": [["Mo", 0.1714, 0.6692, 0.0553], ["S", 0.8374, 0.3358, 0.9978], ["S", 0.8375, 0.3354, 0.1131], ["Mo", 0.3385, 0.0017, 0.0552], ["S", 0.0036, 0.6684, 0.9983], ["S", 0.0045, 0.6691, 0.1131], ["Mo", 0.1739, 0.1685, 0.0551], ["S", 0.8369, 0.8348, 0.9977], ["S", 0.8368, 0.8346, 0.1132], ["Mo", 0.3385, 0.5027, 0.0551], ["S", 0.0034, 0.1684, 0.9992], ["S", 0.0057, 0.1685, 0.111], ["Mo", 0.5041, 0.835, 0.0553], ["S", 0.1718, 0.5029, 0.9975], ["S", 0.1721, 0.5031, 0.1128], ["Mo", 0.5052, 0.3355, 0.0553], ["S", 0.1716, 0.0008, 0.9975], ["S", 0.1721, 0.0018, 0.1129], ["Mo", 0.6707, 0.6684, 0.0554], ["S", 0.3392, 0.3361, 0.9975], ["S", 0.339, 0.3365, 0.1127], ["Mo", 0.8348, 0.9992, 0.0555], ["S", 0.5048, 0.6689, 0.9975], ["S", 0.504, 0.6688, 0.1129], ["Mo", 0.671, 0.1682, 0.0554], ["S", 0.3379, 0.8353, 0.9976], ["S", 0.3379, 0.8358, 0.1128], ["Mo", 0.8373, 0.502, 0.0556], ["S", 0.5053, 0.169, 0.9977], ["S", 0.5046, 0.1687, 0.1129], ["Mo", 0.0038, 0.8351, 0.0555], ["S", 0.6714, 0.5021, 0.9978], ["S", 0.6708, 0.5022, 0.113], ["Mo", 0.0047, 0.3377, 0.0553], ["S", 0.6705, 0.0016, 0.9977], ["S", 0.6701, 0.0016, 0.1131], ["O", 0.8812, 0.6991, 0.8892], ["O", 0.5481, 0.5463, 0.6493], ["B", 0.954, 0.2773, 0.3325], ["Hf", 0.296, 0.6914, 0.734], ["N", 0.2713, 0.9927, 0.6324], ["B", 0.708, 0.4075, 0.8238], ["N", 0.7268, 0.867, 0.4205], ["B", 0.4844, 0.2506, 0.546], ["O", 0.3478, 0.9593, 0.4131], ["B", 0.6789, 0.6325, 0.6293], ["Hf", 0.128, 0.2023, 0.4099], ["B", 0.0562, 0.9327, 0.464], ["O", 0.5062, 0.1758, 0.5049], ["O", 0.1912, 0.1633, 0.6009], ["B", 0.6983, 0.1584, 0.3022], ["O", 0.7263, 0.9519, 0.6287], ["B", 0.6147, 0.9011, 0.4218], ["Hf", 0.8146, 0.5312, 0.4621], ["B", 0.2231, 0.8301, 0.4223], ["Hf", 0.0971, 0.1539, 0.5386], ["O", 0.5069, 0.3763, 0.5308], ["B", 0.644, 0.1975, 0.4965], ["N", 0.6947, 0.6846, 0.5795], ["O", 0.3836, 0.6529, 0.8727], ["Hf", 0.1136, 0.548, 0.3927], ["N", 0.082, 0.6502, 0.8806], ["B", 0.4697, 0.6695, 0.833], ["Hf", 0.9367, 0.3423, 0.7664], ["Hf", 0.9407, 0.3152, 0.4784], ["B", 0.8217, 0.6994, 0.5585], ["N", 0.0343, 0.2094, 0.3408], ["O", 0.8723, 0.6623, 0.4025], ["O", 0.4718, 0.4271, 0.2774], ["B", 0.7765, 0.9724, 0.5809], ["N", 0.6717, 0.885, 0.5418], ["O", 0.8372, 0.791, 0.3319], ["O", 0.9037, 0.9569, 0.8047], ["N", 0.2957, 0.5669, 0.3644], ["B", 0.7753, 0.7895, 0.2857], ["O", 0.2096, 0.1821, 0.7126], ["O", 0.6836, 0.1043, 0.5157], ["B", 0.0067, 0.7217, 0.8694], ["Hf", 0.2034, 0.5914, 0.8381], ["O", 0.5773, 0.32, 0.8453], ["N", 0.807, 0.3594, 0.8191], ["N", 0.9865, 0.9666, 0.4235], ["O", 0.9685, 0.2213, 0.2161], ["N", 0.4745, 0.7034, 0.5908], ["B", 0.2821, 0.1207, 0.6108], ["O", 0.0938, 0.9814, 0.3018], ["B", 0.1457, 0.4241, 0.5739], ["O", 0.2399, 0.7279, 0.4511], ["O", 0.3495, 0.1335, 0.2923], ["N", 0.7905, 0.2384, 0.7159], ["O", 0.2212, 0.0692, 0.3835], ["N", 0.1713, 0.1507, 0.2405], ["O", 0.8519, 0.7809, 0.7497], ["O", 0.1131, 0.3844, 0.8369], ["Hf", 0.5243, 0.8706, 0.641], ["B", 0.0748, 0.1519, 0.7239], ["B", 0.5209, 0.6178, 0.6857], ["O", 0.2873, 0.7976, 0.7959], ["O", 0.075, 0.1208, 0.8941], ["N", 0.4109, 0.6496, 0.678], ["O", 0.3133, 0.0526, 0.7485], ["N", 0.1307, 0.7051, 0.5341], ["O", 0.3474, 0.3676, 0.3851], ["N", 0.9447, 0.7291, 0.59], ["N", 0.4259, 0.18, 0.5907], ["O", 0.9684, 0.013, 0.7173], ["B", 0.3407, 0.0719, 0.3982], ["N", 0.6289, 0.1321, 0.8571], ["Hf", 0.0458, 0.1755, 0.8306], ["O", 0.6452, 0.5011, 0.3361], ["Hf", 0.4429, 0.3207, 0.4602], ["O", 0.1912, 0.1243, 0.799], ["Hf", 0.0353, 0.8605, 0.3673], ["B", 0.2469, 0.1277, 0.7519], ["O", 0.8559, 0.1727, 0.8225], ["O", 0.4647, 0.2055, 0.3984], ["Hf", 0.7924, 0.7255, 0.8289], ["O", 0.6141, 0.5117, 0.4393], ["O", 0.6081, 0.7097, 0.8377], ["N", 0.7471, 0.3201, 0.4735], ["O", 0.5815, 0.9833, 0.7081], ["O", 0.113, 0.8553, 0.4446], ["O", 0.7357, 0.5365, 0.8067], ["O", 0.4439, 0.7851, 0.3122], ["O", 0.6638, 0.6664, 0.27], ["B", 0.6857, 0.1107, 0.7121], ["N", 0.24, 0.2352, 0.476], ["B", 0.5297, 0.1811, 0.8584], ["Hf", 0.9855, 0.0972, 0.2754], ["O", 0.0564, 0.9656, 0.5112], ["O", 0.5569, 0.9093, 0.465], ["B", 0.6323, 0.9592, 0.5086], ["N", 0.0586, 0.3358, 0.539], ["B", 0.3646, 0.602, 0.6224], ["B", 0.3741, 0.4944, 0.3684], ["Hf", 0.5093, 0.2893, 0.3272], ["B", 0.4058, 0.0462, 0.6071], ["N", 0.3829, 0.0846, 0.8682], ["N", 0.7995, 0.6864, 0.6638], ["B", 0.2153, 0.0879, 0.2771], ["B", 0.7637, 0.2194, 0.836], ["O", 0.8377, 0.1926, 0.2991], ["O", 0.9061, 0.1166, 0.4505], ["O", 0.5987, 0.0202, 0.2958], ["O", 0.1486, 0.7543, 0.374], ["B", 0.5791, 0.5571, 0.3033], ["B", 0.4155, 0.6673, 0.3371], ["O", 0.1129, 0.5419, 0.7578], ["B", 0.9413, 0.7426, 0.6437], ["O", 0.971, 0.4026, 0.3478], ["B", 0.5422, 0.9149, 0.3294], ["N", 0.0093, 0.5346, 0.4632], ["O", 0.396, 0.6389, 0.7876], ["Hf", 0.6964, 0.6733, 0.3902], ["O", 0.9093, 0.0589, 0.5696], ["B", 0.129, 0.6572, 0.4858], ["O", 0.2841, 0.8116, 0.6788], ["O", 0.8314, 0.6667, 0.511], ["O", 0.0981, 0.3713, 0.4279], ["O", 0.0513, 0.2415, 0.7506], ["B", 0.7579, 0.7098, 0.7111], ["B", 0.6012, 0.7434, 0.5657], ["O", 0.0499, 0.8191, 0.8302], ["B", 0.204, 0.8676, 0.6612], ["B", 0.0475, 0.7228, 0.5621], ["B", 0.8629, 0.9799, 0.4332], ["O", 0.4846, 0.9888, 0.5986], ["O", 0.0599, 0.7946, 0.6717], ["O", 0.8227, 0.9105, 0.261], ["B", 0.9101, 0.9272, 0.7567], ["Hf", 0.2531, 0.9543, 0.8142], ["O", 0.5749, 0.9363, 0.3784], ["O", 0.6607, 0.2559, 0.3093], ["O", 0.6233, 0.6788, 0.722], ["N", 0.5088, 0.607, 0.3439], ["N", 0.2314, 0.4976, 0.6091], ["H", 0.8887, 0.2347, 0.2124], ["H", 0.9955, 0.2082, 0.1822], ["H", 0.2407, 0.228, 0.2183], ["H", 0.4674, 0.4344, 0.242], ["H", 0.0396, 0.5877, 0.9109], ["H", 0.0782, 0.1218, 0.9296], ["H", 0.5976, 0.0327, 0.8675], ["H", 0.3348, 0.1374, 0.8811]]}, "structure_after_r2scan": {"lattice_angstrom": [[11.0, 0.0, 0.0], [-5.5, 9.526, 0.0], [0.0, 0.0, 26.992]], "sites_fractional": [["Mo", 0.2227, 0.7366, 0.0523], ["S", 0.8892, 0.4037, 0.9943], ["S", 0.8886, 0.4027, 0.1101], ["Mo", 0.3895, 0.069, 0.052], ["S", 0.0558, 0.7371, 0.9949], ["S", 0.0559, 0.7365, 0.1103], ["Mo", 0.2235, 0.2365, 0.0523], ["S", 0.8882, 0.9018, 0.9949], ["S", 0.8888, 0.9029, 0.1105], ["Mo", 0.3891, 0.5695, 0.0521], ["S", 0.0562, 0.2377, 0.9948], ["S", 0.0566, 0.2368, 0.1094], ["Mo", 0.5557, 0.9025, 0.0521], ["S", 0.2226, 0.57, 0.9942], ["S", 0.2229, 0.5702, 0.1101], ["Mo", 0.5559, 0.4027, 0.0524], ["S", 0.2228, 0.0694, 0.9945], ["S", 0.2237, 0.0698, 0.1101], ["Mo", 0.7219, 0.7355, 0.0526], ["S", 0.3895, 0.4029, 0.9942], ["S", 0.3896, 0.4031, 0.1102], ["Mo", 0.8888, 0.0692, 0.0523], ["S", 0.5558, 0.7357, 0.9942], ["S", 0.5552, 0.7359, 0.1102], ["Mo", 0.7225, 0.236, 0.052], ["S", 0.3893, 0.9024, 0.994], ["S", 0.3895, 0.903, 0.11], ["Mo", 0.8887, 0.5699, 0.0524], ["S", 0.556, 0.2363, 0.9941], ["S", 0.556, 0.2355, 0.1099], ["Mo", 0.0559, 0.9032, 0.0527], ["S", 0.7217, 0.569, 0.9946], ["S", 0.7221, 0.5692, 0.1104], ["Mo", 0.056, 0.4043, 0.0523], ["S", 0.7227, 0.0691, 0.9941], ["S", 0.7221, 0.0694, 0.11], ["O", 0.8718, 0.6762, 0.8909], ["O", 0.5343, 0.5297, 0.6475], ["B", 0.9304, 0.2641, 0.3339], ["Hf", 0.2855, 0.6723, 0.7348], ["N", 0.2606, 0.9739, 0.6355], ["B", 0.7006, 0.3857, 0.826], ["N", 0.7139, 0.855, 0.4206], ["B", 0.476, 0.2329, 0.5507], ["O", 0.3323, 0.9432, 0.414], ["B", 0.6657, 0.6163, 0.6281], ["Hf", 0.1177, 0.1925, 0.4082], ["B", 0.044, 0.9203, 0.4625], ["O", 0.4965, 0.1574, 0.5095], ["O", 0.1814, 0.1432, 0.5997], ["B", 0.6741, 0.1482, 0.3054], ["O", 0.73, 0.9335, 0.6312], ["B", 0.6048, 0.8925, 0.423], ["Hf", 0.8057, 0.5203, 0.4612], ["B", 0.2067, 0.8132, 0.4215], ["Hf", 0.0908, 0.1441, 0.538], ["O", 0.497, 0.3582, 0.5355], ["B", 0.6348, 0.1864, 0.498], ["N", 0.6825, 0.6706, 0.5786], ["O", 0.3763, 0.6282, 0.8741], ["Hf", 0.0976, 0.5315, 0.393], ["N", 0.0678, 0.6205, 0.8802], ["B", 0.4618, 0.6473, 0.834], ["Hf", 0.9257, 0.317, 0.7669], ["Hf", 0.9234, 0.297, 0.4791], ["B", 0.8098, 0.6859, 0.5577], ["N", 0.0139, 0.1994, 0.3413], ["O", 0.8558, 0.6497, 0.4011], ["O", 0.4559, 0.4206, 0.2753], ["B", 0.7724, 0.9588, 0.5822], ["N", 0.6594, 0.8755, 0.5451], ["O", 0.8215, 0.7813, 0.3311], ["O", 0.8918, 0.9318, 0.8053], ["N", 0.2747, 0.5459, 0.3617], ["B", 0.7612, 0.7812, 0.2848], ["O", 0.1979, 0.156, 0.7153], ["O", 0.6857, 0.1004, 0.5163], ["B", 0.9961, 0.6961, 0.8705], ["Hf", 0.1954, 0.5653, 0.8387], ["O", 0.5717, 0.2997, 0.8491], ["N", 0.7987, 0.3365, 0.8206], ["N", 0.9745, 0.9542, 0.4221], ["O", 0.9555, 0.2206, 0.2177], ["N", 0.4583, 0.6833, 0.5898], ["B", 0.2712, 0.101, 0.6125], ["O", 0.0771, 0.9756, 0.3008], ["B", 0.1322, 0.4108, 0.5738], ["O", 0.2236, 0.7108, 0.4502], ["O", 0.3343, 0.1278, 0.2919], ["N", 0.7813, 0.2138, 0.7166], ["O", 0.2073, 0.0516, 0.3821], ["N", 0.1569, 0.1485, 0.2405], ["O", 0.8375, 0.7552, 0.75], ["O", 0.1087, 0.359, 0.841], ["Hf", 0.5281, 0.8545, 0.641], ["B", 0.0628, 0.1259, 0.726], ["B", 0.5075, 0.598, 0.6852], ["O", 0.2766, 0.7755, 0.7983], ["O", 0.0428, 0.0831, 0.8972], ["N", 0.4001, 0.6336, 0.6776], ["O", 0.3091, 0.0338, 0.7518], ["N", 0.1191, 0.6917, 0.5342], ["O", 0.3306, 0.3457, 0.3736], ["N", 0.9318, 0.7161, 0.5897], ["N", 0.4176, 0.1631, 0.5954], ["O", 0.9558, 0.9884, 0.7182], ["B", 0.3261, 0.0565, 0.3993], ["N", 0.6216, 0.1104, 0.8603], ["Hf", 0.0343, 0.1508, 0.8329], ["O", 0.6301, 0.4934, 0.3348], ["Hf", 0.4402, 0.3064, 0.4647], ["O", 0.1787, 0.097, 0.8017], ["Hf", 0.0215, 0.8472, 0.3659], ["B", 0.2372, 0.1036, 0.7546], ["O", 0.8474, 0.1508, 0.8244], ["O", 0.4484, 0.1906, 0.4014], ["Hf", 0.7848, 0.7038, 0.8298], ["O", 0.5958, 0.4966, 0.4389], ["O", 0.6007, 0.6884, 0.8382], ["N", 0.7295, 0.3094, 0.4731], ["O", 0.575, 0.9556, 0.7107], ["O", 0.0952, 0.8375, 0.4432], ["O", 0.7275, 0.5142, 0.8084], ["O", 0.4196, 0.775, 0.3153], ["O", 0.6507, 0.6585, 0.2681], ["B", 0.6772, 0.0845, 0.714], ["N", 0.2355, 0.2306, 0.4734], ["B", 0.5228, 0.1598, 0.8613], ["Hf", 0.9689, 0.0895, 0.2762], ["O", 0.0492, 0.9571, 0.5096], ["O", 0.551, 0.904, 0.4671], ["B", 0.6276, 0.9526, 0.5103], ["N", 0.0482, 0.323, 0.5377], ["B", 0.3497, 0.586, 0.622], ["B", 0.3563, 0.4767, 0.3624], ["Hf", 0.4839, 0.2826, 0.3305], ["B", 0.399, 0.0309, 0.6129], ["N", 0.3758, 0.0649, 0.871], ["N", 0.785, 0.6705, 0.6629], ["B", 0.2005, 0.0847, 0.2771], ["B", 0.7552, 0.1976, 0.8382], ["O", 0.814, 0.1804, 0.3003], ["O", 0.8962, 0.1031, 0.4509], ["O", 0.5746, 0.01, 0.2983], ["O", 0.1335, 0.7395, 0.3727], ["B", 0.5638, 0.55, 0.3016], ["B", 0.3955, 0.6548, 0.3371], ["O", 0.1058, 0.5162, 0.7602], ["B", 0.9268, 0.7287, 0.6433], ["O", 0.947, 0.3887, 0.3501], ["B", 0.5209, 0.9041, 0.3317], ["N", 0.9942, 0.5189, 0.4644], ["O", 0.3873, 0.6191, 0.789], ["Hf", 0.6804, 0.6586, 0.3896], ["O", 0.9022, 0.0477, 0.5681], ["B", 0.1151, 0.6419, 0.4861], ["O", 0.2599, 0.7872, 0.6833], ["O", 0.8196, 0.6548, 0.5099], ["O", 0.0825, 0.3567, 0.4283], ["O", 0.0396, 0.2145, 0.7539], ["B", 0.7431, 0.687, 0.711], ["B", 0.5871, 0.7282, 0.5657], ["O", 0.041, 0.7978, 0.8325], ["B", 0.1872, 0.8485, 0.6637], ["B", 0.0366, 0.7103, 0.5624], ["B", 0.851, 0.966, 0.4328], ["O", 0.4839, 0.9792, 0.6058], ["O", 0.0427, 0.7792, 0.6724], ["O", 0.8097, 0.9026, 0.2599], ["B", 0.897, 0.9013, 0.7572], ["Hf", 0.2451, 0.9322, 0.8166], ["O", 0.5612, 0.9252, 0.38], ["O", 0.6361, 0.2444, 0.3145], ["O", 0.6086, 0.6546, 0.7223], ["N", 0.4923, 0.5976, 0.3415], ["N", 0.2134, 0.4818, 0.6106], ["H", 0.8804, 0.2417, 0.2159], ["H", 0.9964, 0.2296, 0.1846], ["H", 0.2299, 0.2368, 0.2236], ["H", 0.4685, 0.4252, 0.2399], ["H", 0.0149, 0.546, 0.9067], ["H", 0.0387, 0.0203, 0.9224], ["H", 0.5905, 0.0102, 0.8698], ["H", 0.3293, 0.1214, 0.8816]]}, "definitions": "The barrier for holes is the channel's valence edge less the insulator's, and that for electrons is the insulator's conduction edge less the channel's. By our own rule, the glass's valence edge passes over one filled level for every 20 anions, which in oxides usually puts it 0.2 to 0.7 eV under the highest, and with nitrogen can put it further. Its conduction edge passes over up to as many empty levels that are spread over fewer than ten atoms.", "run_times": ["r²SCAN and HSE06 on the channel in our DFT code, 2 runs (3 to 12 atoms): 8 to 30 s each on 16 vCPUs (AMD EPYC, Intel Xeon).", "melt, quench and vibrations of the glass with PET-MAD, 6 runs (122 atoms): 2,668 to 2,915 s each on 4 vCPUs (AMD EPYC).", "r²SCAN relaxation of the glass in our DFT code, 6 runs (122 atoms): 206 to 900 s each on 16 vCPUs (AMD EPYC).", "levels of the glass in our DFT code, once with HSE06 and twice with dielectric-dependent PBE0, 6 runs (122 atoms): 377 to 585 s each on 16 vCPUs (AMD EPYC, Intel Xeon).", "melt and quench of the film with PET-MAD, 16 runs (148 atoms): 1,436 to 3,678 s each on 4 vCPUs (AMD EPYC, Intel Xeon).", "relaxation of the sheet on the film with PET-MAD and D3, 16 runs (184 atoms): 449 to 815 s each on 4 vCPUs (AMD EPYC).", "r²SCAN+rVV10 relaxation of the stack in our DFT code, 16 runs (184 atoms): 86 to 371 s each on 16 vCPUs (AMD EPYC, Intel Xeon)."]}